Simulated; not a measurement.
{"formula": "Ag2SnSe3", "space_group": "Imm2", "property": "point defect", "of": {"defect": "Ag vacancy"}, "method": {"name": "HSE06 supercell at one k-point, with the atoms held where r²SCAN+rVV10 left them after a search in PBEsol, and corrected for its size", "program": "VASP 6.6.1, with our DFT code for the band gap and the permittivities, and pydefect 0.10.1 for the correction", "known_error": "This sort of defect wasn't checked systematically, but donors' levels deeper than 0.1 eV were 0.3 eV from measured ones on average, and anion vacancies' 0.5 eV; those tests had no host whose gap r²SCAN closes."}, "notes": ["Charges from +1 to −1 were calculated, in a supercell of 48 atoms whose images lie 10.4 Å apart. There, at one mean-value k-point, away from Γ, VASP relaxed six defect structures with PBEsol, and then, with r²SCAN+rVV10, the best at each charge that the defect held. A relaxation stops, often at its first step in the second functional, once it is predicted to gain under 4 meV more in the first or 8 meV in the second, and that gain is counted. One that runs out of steps may have up to 50 meV left. The size correction (after Kumagai and Oba) uses a static permittivity of 10.0 to 13.0 by axis, from our DFT code's perturbation theory with r²SCAN. That functional gives this crystal next to no gap, so the permittivity is a rough one, from a coarse k-mesh that avoids the points of high symmetry, and with the response to a field in HSE06.", "The values leave out spin–orbit coupling.", "The remaining notes are on the crystal's structure and ground state.", "r²SCAN+rVV10 puts Cu's and Ag's filled d levels too high, so such a compound's gap is typically 0.6 to 1.1 eV too narrow, and can close."], "caution": "Some of these results are doubtful; see the notes after them.", "values": {"host_band_gap_eV": 0.11, "stable_charges": [0, -1], "transition_levels": [{"charges": "0/-1", "above_valence_band_eV": 0.08, "below_conduction_band_eV": 0.03, "kind": "shallow acceptor"}]}, "structure": {"cell": {"a": 4.216, "b": 12.638, "c": 6.156}, "sites": [["Ag", "4d", 0, 0.3357, 0], ["Sn", "2a", 0, 0, 0.0338], ["Se", "2b", 0, 0.5, 0.2707], ["Se", "4d", 0, 0.1679, 0.2512]], "relaxed_in": "r²SCAN+rVV10", "starting_structure": "a calculated one from the Open Quantum Materials Database"}, "ground_state": {"method": "r²SCAN+rVV10", "program": "our DFT code", "energy_above_hull_meV_per_atom": 34, "magnetic_order": "none"}, "notes_on_the_results": {"notes": ["VASP then ran HSE06 on two of the defect's structures and on the perfect cell, with the atoms held. Those are the states that were stable in r²SCAN or might become so, and the hybrid hasn't tested any other charge. The valence-band top is the perfect cell's highest level, moved by r²SCAN's step from its k-point to the true top, and the gap of 0.1 eV is HSE06's by our DFT code.", "As the Fermi level rises through the gap, the defect's charge goes from 0 to −1. (0/−1) is shallow: no deeper state of its hole was found, and a hydrogen-like model with a calculated band mass of 0.76 free-electron masses binds it by roughly 0.084 eV. No positive state was found to be stable in the gap.", "Counting from the valence-band top, the study from r²SCAN+rVV10's energies, in the same gap, has (0/−1) shallow, about 0.084 eV from the valence-band top by a hydrogen-like model.", "At a charge of −1, its 4 nearest Se (at first 2.61 to 2.66 Å away) move about 0.3 Å inwards.", "With so narrow a gap in r²SCAN the bands are far from parabolic, so the band mass is rough, and so is a shallow level's depth.", "A shallow level's depth isn't the hybrid's own, since the model takes its mass and permittivity from the study in r²SCAN. The level (0/−1) lies so near the conduction-band bottom that the charge −1 may not be stable.", "In r²SCAN+rVV10 the crystal's bands meet or nearly do, so its step to the valence-band top is rough.", "The remaining notes are on the crystal's structure and ground state.", "Another structure of this formula, one built by analogy in space group Cc, lies 16 meV per atom below the crystal."]}, "run_times": {"this_property": ["Our DFT code, r²SCAN single point, 2 runs (6 atoms): 8 s (72 k-points) and 24 s (540 k-points) on 4 vCPUs (AMD EPYC).", "Our DFT code, r²SCAN single point with band energies, 2 runs (6 atoms, 320 k-points): 13 s (bands at 210 k-points) and 27 s (bands at 711 k-points) on 16 vCPUs (AMD EPYC).", "Our DFT code, r²SCAN single point with band energies, 3 runs (6 atoms): from 12 s (135 k-points, bands at 4 k-points) to 23 s (320 k-points, bands at 36 k-points) on 4 vCPUs (AMD EPYC), summing to 56 s.", "Our DFT code, HSE06 single point with band energies, 3 runs (6 atoms, 135 k-points): from 2.1 min (bands at 5 k-points) to 2.4 min (bands at 7 k-points) on 16 vCPUs (AMD EPYC), summing to 6.8 min.", "Our DFT code, HSE06 single point (6 atoms, 135 k-points): 65 s on 16 vCPUs (AMD EPYC).", "Our DFT code, r²SCAN DFPT permittivity and Born charges with their ground state, stopped by an error (6 atoms, 48 k-points): 79 s on 16 vCPUs (AMD EPYC).", "Our DFT code, HSE06 DFPT permittivity and Born charges with their ground state (6 atoms, 48 k-points): 24 min on 16 vCPUs (AMD EPYC).", "Our DFT code, r²SCAN DFPT Γ-point phonons with their ground state (6 atoms, 48 k-points): 8.5 min on 4 vCPUs (AMD EPYC).", "pydefect, finite-size charge corrections, 6 runs: 2 to 3 s each on 4 vCPUs, summing to 16 s.", "Its runs, timed or not, include those on the perfect crystal, and the semilocal search for the defect's structures."]}}